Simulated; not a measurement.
{"formula": "K2MnNb6Cl18", "space_group": "R-3", "property": "phonon spectrum", "method": {"name": "harmonic phonons by finite displacements in r²SCAN+U", "program": "The DFT code for the forces and phonopy 4.13 for the interpolation, with our own scripts for the force constants and sums", "known_error": "In our tests of r²SCAN on magnetic insulators, mostly with a U, the highest optical frequency at Γ, without any longitudinal shift, was typically 1% from the measured one and at worst 35% (17 crystals), and the entropy, which lacks the spins' part, up to 22% too low (4)."}, "notes": ["The force constants are from frozen waves at 4 distinct wavevectors, on a superlattice that is at least 18 Å across.", "The LO–TO splitting is from Born charges and ε∞ found by perturbation theory with PBEsol+U, on the crystal as relaxed in PBEsol+U, with a U of 3.9 eV on Mn, so the longitudinal modes and the highest frequency are less sure than the rest.", "The sums over the modes are given whether or not the crystal survives to each temperature, and leave out anharmonicity, thermal expansion and the spins' part.", "An instability between the calculated wavevectors could be missed, as could a weak one to a uniform strain.", "The Debye temperature is that of a Debye spectrum with the same mean frequency, and can lie far from the usual one, which rests on the sound waves.", "The dispersion's lines are in the reciprocal axes of the conventional cell, and run from Γ up to the wave that doubles the primitive cell. A point with * is interpolated, which is least sure for the lowest branches, and can make a real mode imaginary. At ζ = 0 the longitudinal modes have their shift for that direction.", "Wavevectors q are in the reciprocal axes of the conventional cell.", "The remaining notes are on the crystal's structure and ground state.", "In our tests on five chlorides and bromides, the gap in r²SCAN with a U was up to 1.5 eV too narrow.", "r²SCAN+U can choose the wrong magnetic order, or give one to a crystal that really has none."], "caution": "The crystal's structure or ground state is in some doubt; see the notes after the results.", "structure": {"cell": {"a": 9.226, "c": 25.384}, "sites": [["K", "6c", 0, 0, 0.2775], ["Mn", "3a", 0, 0, 0], ["Nb", "18f", 0.0426, 0.2007, 0.5469], ["Cl", "18f", 0.0293, 0.2436, 0.9413], ["Cl", "18f", 0.0496, 0.2355, 0.389], ["Cl", "18f", 0.0504, 0.2445, 0.1675]], "relaxed_in": "r²SCAN+U (U = 1.7 eV on Mn)", "starting_structure": "a calculated one from the Materials Project"}, "values": {"has_imaginary_modes": false, "highest_frequency_cm-1": 369, "optical_frequencies_at_gamma_cm-1": [57, 57, 58, 58, 63, 63, 70, 75, 79, 103, 103, 108, 109, 109, 114, 114, 119, 119, 127, 130, 136, 141, 141, 142, 146, 146, 148, 148, 149, 153, 153, 154, 155, 160, 160, 165, 165, 166, 173, 173, 175, 176, 176, 179, 201, 201, 203, 208, 208, 228, 229, 233, 234, 234, 248, 248, 252, 263, 263, 265, 273, 275, 275, 282, 282, 283, 311, 311, 326, 326, 333, 336, 336, 339, 352, 364, 364, 369], "frequencies_at_zone_boundary_cm-1": {"q = (0, 0, 3/2)": [35, 35, 46, 46, 61, 62, 62, 62, 62, 68, 72, 81, 99, 99, 108, 110, 110, 118, 118, 120, 120, 125, 130, 136, 136, 136, 141, 141, 148, 149, 150, 150, 152, 152, 155, 156, 159, 159, 170, 171, 171, 173, 173, 173, 176, 183, 183, 194, 194, 213, 213, 223, 226, 227, 230, 230, 244, 249, 249, 252, 255, 263, 263, 276, 276, 282, 282, 282, 285, 307, 307, 332, 332, 339, 339, 339, 349, 349, 360, 360, 368], "q = (1/2, 0, 1/2)": [36, 43, 49, 52, 56, 60, 61, 61, 63, 65, 74, 76, 99, 102, 105, 110, 112, 114, 115, 118, 122, 125, 128, 131, 136, 138, 141, 141, 147, 149, 149, 151, 153, 153, 154, 155, 158, 162, 167, 169, 170, 171, 175, 176, 178, 184, 187, 194, 194, 208, 213, 222, 225, 227, 229, 231, 246, 249, 251, 252, 252, 262, 263, 273, 276, 281, 282, 282, 285, 308, 312, 327, 329, 334, 338, 340, 348, 354, 360, 362, 367], "q = (0, 1/2, 1)": [39, 44, 50, 54, 56, 59, 60, 61, 65, 67, 73, 78, 96, 101, 102, 112, 114, 115, 118, 120, 120, 125, 126, 128, 132, 142, 142, 145, 147, 148, 150, 152, 152, 153, 155, 158, 159, 161, 168, 168, 169, 173, 174, 175, 176, 176, 178, 201, 202, 206, 208, 208, 226, 233, 233, 234, 238, 249, 250, 251, 252, 262, 271, 275, 277, 279, 281, 281, 283, 307, 312, 328, 332, 335, 342, 342, 348, 352, 356, 360, 368]}, "dispersion_cm-1": {"(ζ, 0, 0)": {"ζ = 0": [0, 0, 0, 57, 57, 58, 63, 63, 68, 70, 75, 79, 103, 105, 108, 109, 110, 114, 114, 119, 120, 127, 130, 136, 141, 141, 142, 146, 148, 148, 148, 149, 153, 153, 154, 155, 160, 165, 165, 165, 166, 173, 173, 175, 175, 178, 179, 201, 201, 203, 209, 218, 228, 229, 233, 233, 238, 248, 248, 252, 263, 263, 265, 273, 275, 279, 282, 282, 283, 311, 311, 326, 326, 333, 336, 339, 346, 352, 364, 364, 369], "ζ = 3/4*": [35, 37, 50, 53, 54, 58, 61, 63, 64, 67, 73, 78, 98, 101, 106, 110, 113, 115, 117, 119, 121, 124, 129, 133, 136, 139, 141, 145, 146, 148, 150, 151, 152, 153, 155, 155, 159, 162, 166, 167, 170, 172, 174, 175, 176, 178, 185, 194, 201, 207, 213, 218, 226, 227, 230, 233, 242, 248, 249, 252, 255, 263, 265, 276, 276, 281, 281, 282, 283, 308, 309, 330, 332, 337, 339, 340, 346, 350, 361, 364, 366], "ζ = 3/2": [39, 44, 50, 54, 56, 59, 60, 61, 65, 67, 73, 78, 96, 101, 102, 112, 114, 115, 118, 120, 120, 125, 126, 128, 132, 142, 142, 145, 147, 148, 150, 152, 152, 153, 155, 158, 159, 161, 168, 168, 169, 173, 174, 175, 176, 176, 178, 201, 202, 206, 208, 208, 226, 233, 233, 234, 238, 249, 250, 251, 252, 262, 271, 275, 277, 279, 281, 281, 283, 307, 312, 328, 332, 335, 342, 342, 348, 352, 356, 360, 368]}, "(ζ, ζ, 0)": {"ζ = 0": [0, 0, 0, 57, 57, 58, 63, 63, 68, 70, 75, 79, 103, 105, 108, 109, 110, 114, 114, 119, 120, 127, 130, 136, 141, 141, 142, 146, 148, 148, 148, 149, 153, 153, 154, 155, 160, 165, 165, 165, 166, 173, 173, 175, 175, 178, 179, 201, 201, 203, 209, 218, 228, 229, 233, 233, 238, 248, 248, 252, 263, 263, 265, 273, 275, 279, 282, 282, 283, 311, 311, 326, 326, 333, 336, 339, 346, 352, 364, 364, 369], "ζ = 1/3*": [43, 47, 50, 52, 56, 56, 58, 62, 64, 67, 75, 76, 96, 100, 103, 112, 113, 116, 117, 118, 122, 123, 127, 130, 133, 137, 143, 143, 145, 148, 149, 150, 153, 154, 155, 159, 161, 162, 167, 168, 169, 172, 173, 175, 178, 179, 182, 196, 203, 204, 210, 215, 227, 229, 230, 233, 243, 249, 250, 252, 252, 262, 267, 274, 278, 281, 281, 281, 283, 308, 311, 328, 332, 335, 339, 345, 347, 348, 359, 364, 365], "ζ = 1/2": [39, 44, 50, 54, 56, 59, 60, 61, 65, 67, 73, 78, 96, 101, 102, 112, 114, 115, 118, 120, 120, 125, 126, 128, 132, 142, 142, 145, 147, 148, 150, 152, 152, 153, 155, 158, 159, 161, 168, 168, 169, 173, 174, 175, 176, 176, 178, 201, 202, 206, 208, 208, 226, 233, 233, 234, 238, 249, 250, 251, 252, 262, 271, 275, 277, 279, 281, 281, 283, 307, 312, 328, 332, 335, 342, 342, 348, 352, 356, 360, 368]}, "(0, 0, ζ)": {"ζ = 0": [0, 0, 0, 57, 57, 58, 58, 63, 63, 70, 79, 80, 103, 103, 109, 109, 114, 114, 114, 119, 119, 127, 133, 136, 141, 141, 146, 146, 146, 148, 148, 152, 153, 153, 154, 158, 160, 160, 165, 165, 166, 173, 173, 175, 175, 175, 179, 201, 201, 209, 209, 219, 228, 229, 233, 233, 236, 248, 248, 252, 263, 263, 265, 275, 275, 277, 282, 282, 283, 311, 311, 326, 326, 336, 336, 339, 342, 352, 364, 364, 369], "ζ = 3/4*": [22, 22, 40, 52, 52, 59, 59, 64, 64, 70, 74, 82, 101, 101, 109, 109, 112, 116, 116, 119, 119, 126, 133, 135, 139, 139, 144, 144, 147, 150, 150, 150, 151, 151, 155, 157, 158, 158, 168, 168, 168, 174, 174, 174, 178, 178, 178, 198, 198, 211, 211, 221, 227, 228, 232, 232, 239, 249, 249, 251, 260, 263, 263, 276, 276, 281, 282, 282, 283, 309, 309, 330, 330, 337, 337, 339, 345, 352, 362, 362, 369], "ζ = 3/2": [35, 35, 46, 46, 61, 62, 62, 62, 62, 68, 72, 81, 99, 99, 108, 110, 110, 118, 118, 120, 120, 125, 130, 136, 136, 136, 141, 141, 148, 149, 150, 150, 152, 152, 155, 156, 159, 159, 170, 171, 171, 173, 173, 173, 176, 183, 183, 194, 194, 213, 213, 223, 226, 227, 230, 230, 244, 249, 249, 252, 255, 263, 263, 276, 276, 282, 282, 282, 285, 307, 307, 332, 332, 339, 339, 339, 349, 349, 360, 360, 368]}}, "density_of_states": {"bin_width_cm-1": 20, "percent_of_modes": [0, 2, 6, 7, 1, 9, 7, 14, 11, 3, 4, 5, 6, 5, 5, 2, 5, 4, 3]}, "mean_frequency_cm-1": 188, "mean_frequency_by_element_cm-1": {"K": 66, "Mn": 129, "Nb": 213, "Cl": 196}, "debye_temperature_of_the_mean_frequency_K": 360, "widest_gap_cm-1": 22, "branch_groups": [{"branches": 12, "range_cm-1": [0, 82], "kinetic_energy_percent": {"K": 49, "Cl": 31, "Nb": 19}}, {"branches": 35, "range_cm-1": [95, 187], "kinetic_energy_percent": {"Cl": 74, "Nb": 17}}, {"branches": 22, "range_cm-1": [193, 285], "kinetic_energy_percent": {"Cl": 72, "Nb": 27}}, {"branches": 2, "range_cm-1": [307, 312], "kinetic_energy_percent": {"Cl": 95}}, {"branches": 10, "range_cm-1": [326, 369], "kinetic_energy_percent": {"Cl": 64, "Nb": 36}}], "zero_point_energy_meV_per_atom": 34.9, "vibrational_free_energy_meV_per_atom": {"50 K": 34, "100 K": 31, "200 K": 13, "298 K": -15, "600 K": -144, "1000 K": -374}, "vibrational_entropy_J_per_K_mol_atoms": {"50 K": 3.5, "100 K": 10.6, "200 K": 23.1, "298 K": 32.0, "600 K": 48.7, "1000 K": 61.2}, "isochoric_heat_capacity_J_per_K_mol_atoms": {"50 K": 6.5, "100 K": 14.4, "200 K": 21.0, "298 K": 23.0, "600 K": 24.4, "1000 K": 24.8}, "isochoric_specific_heat_at_298_K_J_per_g_K": 0.468, "mean_on_site_force_constant_N_per_m": {"K": 11, "Mn": 59, "Nb": 296, "Cl": 95}, "rms_displacement_along_one_axis_at_298_K_Å": {"K": 0.222, "Mn": 0.113, "Nb": 0.088, "Cl": 0.118}, "rms_displacement_along_one_axis_at_0_K_Å": {"K": 0.083, "Mn": 0.052, "Nb": 0.035, "Cl": 0.056}, "rms_displacement_by_axis_at_298_K_Å": {"K": {"c": 0.192, "perpendicular to c": 0.236}, "Mn": {"c": 0.113, "perpendicular to c": 0.113}, "Nb": {"c": 0.086, "perpendicular to c": 0.088}, "Cl": {"c": 0.118, "perpendicular to c": 0.118}}}, "ground_state": {"method": "r²SCAN+U", "program": "dft", "energy_above_hull_meV_per_atom": 0, "magnetic_order": "ferromagnetic", "kind_of_order_is_decided_in_this_method": false}, "notes_on_the_results": {"notes": ["The optical frequencies at Γ are without the shift of the longitudinal modes, which takes none above the highest.", "The zone's boundary is listed only where a wave doubles the cell. The softest mode there has 48% of its kinetic energy on Nb and 47% on Cl, and moves the atoms mostly perpendicular to c.", "The forces are those of its calculated ferromagnetic order at 0 K.", "The remaining notes are on the crystal's structure and ground state.", "The magnetic order is undecided, since the lowest states are too close to rank with confidence. The spins lie 9.2 Å or more apart and hardly couple, so they would be paramagnetic at all but the lowest temperatures."]}, "run_times": {"this_property": ["r²SCAN+U single point, 128 runs (spin-polarised): from 22 s (27 atoms, 4×4×4 k-mesh) to 2.5 min (54 atoms, 32 k-points) on 16 vCPUs, summing to 3.5 h.", "PBEsol+U single point (27 atoms, 16 k-points, spin-polarised): 12 s on 4 vCPUs (AMD EPYC).", "PBEsol+U single point (27 atoms, 4×4×4 k-mesh, spin-polarised): 19 s on 16 vCPUs (AMD EPYC).", "PBEsol+U relaxation (27 atoms, 16 k-points, spin-polarised, 6 steps): 14 s on 16 vCPUs (AMD EPYC).", "PBEsol+U single point with band energies, 2 runs (27 atoms, 4×4×4 k-mesh, spin-polarised): 12 s (bands at 3 k-points) and 38 s (bands at 38 k-points) on 16 vCPUs (AMD EPYC).", "PBEsol+U DFPT permittivity and Born charges with their ground state (27 atoms, 50 k-points, further k-points of its own for the field's response, spin-polarised): 2.3 min on 16 vCPUs (AMD EPYC).", "phonopy, phonon spectrum and thermal properties from given force constants (27 atoms): 9 s on 4 vCPUs (AMD EPYC).", "phonopy, phonon density of states from given force constants (27 atoms): 5 s on 4 vCPUs (AMD EPYC).", "phonopy, phonon dispersion from given force constants (27 atoms): 2 s on 4 vCPUs (AMD EPYC).", "Together these used 57 vCPU-hours."]}}